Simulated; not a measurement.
{"formula": "KAmSiSe4", "space_group": "P2_1", "property": "electric field gradients and quadrupole couplings", "method": {"name": "r²SCAN+rVV10", "program": "dft", "known_error": "In our tests on 74 crystals, none a known magnet or with a U, 83 quadrupole couplings lay typically 10% from the measured ones, but small ones can be far off, and in four salts with nearly degenerate d orbitals Fe's Mössbauer splittings were mostly 1.6 to 3 times too large."}, "notes": ["The gradients are for atoms at rest. Vzz is the tensor's principal value of largest size. A coupling is the size of eQVzz/h, for the isotope's tabulated quadrupole moment Q (Stone, IAEA, INDC(NDS)-0833, 2021). A site's number counts its element's sites in the structure's order.", "Spin–orbit coupling is left out, which can move the gradients at and beside Am. In our tests it moved some heavy elements' by next to nothing, and Bi's in Bi₂Se₃ by over half.", "The gradients are those of the magnetic state, whose order, uneven filling of the orbitals or slight distortion can give a site a gradient or an asymmetry that the structure's symmetry forbids. Where it makes a site's atoms differ, the largest is given. An NQR line leaves out the hyperfine field of that order, which would split it.", "The remaining notes are on the crystal's structure and ground state.", "One compound that might be among its lowest competing phases, Am₁₂Si₅Se₂₈ (structure by analogy, space group P1, with 45 atoms in its primitive cell), went uncalculated, so the energy above the hull may be too low.", "Nearly all the compounds of Am from which the hull is built are copies of like elements' compounds, so a missing competing phase is likelier than usual.", "A partly filled 5f shell has several states in r²SCAN, and a calculation can end in one that is up to 0.1 eV per atom above the lowest, with another gap and another ranking of the magnetic orders. In our tests against measurement, r²SCAN bound trivalent americium too weakly, by about 0.8 eV for each Am atom, and tetravalent by 0.4. So it can make americium divalent where it really isn't.", "The ground state's moments on americium are the spins alone, without the orbital moments that spin–orbit coupling brings. In trivalent americium, the usual kind, the orbital moment cancels the spin, so americium may really have no moment.", "r²SCAN puts the filled 5f levels of americium too high and the empty ones too low, so the real gap may be much wider than r²SCAN's.", "The ground state's two gaps alone don't show whether spin–orbit coupling has inverted the bands.", "r²SCAN+rVV10 can choose the wrong magnetic order, or give one to a crystal that really has none."], "caution": "Some of these results are doubtful; see the notes after them.", "values": {"sites": {"K": {"Vzz_1e21_V_per_m2": 0.91, "asymmetry": 0.41, "Vzz_axis": "at 52° to its shortest bond (to Se)", "isotope": "39K", "quadrupole_coupling_size_MHz": 1.33, "highest_NQR_line_MHz": 0.683}, "Am": {"Vzz_1e21_V_per_m2": null}, "Si": {"Vzz_1e21_V_per_m2": -0.7, "asymmetry": 0.65}, "Se1": {"Vzz_1e21_V_per_m2": 21.6, "asymmetry": 0.17}, "Se2": {"Vzz_1e21_V_per_m2": 24.9, "asymmetry": 0.15}, "Se3": {"Vzz_1e21_V_per_m2": 22.0, "asymmetry": 0.04}, "Se4": {"Vzz_1e21_V_per_m2": 22.3, "asymmetry": 0.1}}}, "structure": {"cell": {"a": 6.765, "b": 6.986, "c": 8.773, "beta": 107.82}, "sites": [["K", "2a", 0.2422, 0, 0.4374], ["Am", "2a", 0.2639, 0.0221, 0.9436], ["Si", "2a", 0.2861, 0.4735, 0.1827], ["Se", "2a", 0.0801, 0.4237, 0.9276], ["Se", "2a", 0.0907, 0.4665, 0.3488], ["Se", "2a", 0.4686, 0.7392, 0.7683], ["Se", "2a", 0.4774, 0.7459, 0.2139]], "relaxed_in": "r²SCAN+rVV10", "starting_structure": "a guess, made by putting other elements into another crystal's structure, with its cell estimated from like compounds, by learned potentials and a fit to DFT's volumes"}, "ground_state": {"method": "r²SCAN+rVV10", "program": "dft", "energy_above_hull_meV_per_atom": 0, "magnetic_order": "ferromagnetic", "kind_of_order_is_decided_in_this_method": false}, "notes_on_the_results": {"notes": ["In 10²¹ V/m², Vzz comes out as +7.63 (asymmetry 1.00) at Am. That isn't given as a value, since the f shell may be partly filled, and this calculation can't be relied on for which of its orbitals are filled.", "Where the asymmetry is near 1, Vzz's sign and axis say little.", "The remaining notes are on the crystal's structure and ground state.", "The magnetic order is undecided, since the lowest states are too close to rank with confidence.", "The gap depends on the order: in r²SCAN+rVV10 and on the same k-points, another state, with opposed spins and no net moment, has a gap that is 0.05 eV wider."]}, "run_times": {"this_property": ["r²SCAN+rVV10 single point with electric field gradients (14 atoms, 120 k-points, spin-polarised): 2.3 min on 16 vCPUs (Intel Xeon)."]}}